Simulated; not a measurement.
{"formula": "MgPdGa6", "space_group": "C2/m", "property": "relaxed structure and formation energy", "method": {"name": "r²SCAN", "program": "dft", "known_error": "On alloys and other crystals with few anions or none in our tests, it missed measured formation enthalpies by 0.05 eV per atom and volumes by 1.5% on average. Its competing phases and elements may have used any of our builds. Put on one zero, their energies agreed within 0.13 meV per atom in nine of ten, but about one magnetic run in fifty ended in another state."}, "notes": ["A learned potential took the relaxation's first steps, and DFT finished it. No distortion of lower symmetry was looked for, except any that an order of spins or orbitals brings, so the crystal may be unstable against one.", "The hull is built from a list of measured and predicted phases of these elements, in the same method. Most of those were relaxed by a learned potential and then loosely by DFT, which in a few left the potential's cell as it was.", "In our tests the cohesive energies of 22 transition metals missed by 0.4 eV per atom on average, and a compound carries its elements' errors in proportion.", "The states at the Fermi level are averaged over about 0.1 eV.", "A label such as Ga1 counts that element's sites, in the structure's order.", "The formation energy is relative to hcp Mg, fcc Pd (ferromagnetic in r²SCAN, unlike the real metal; the moments lower that metal by about 10 meV per Pd atom) and α-Ga.", "Our list of phases has no other structure of this formula, so none was compared."], "values": {"formation_energy_eV_per_atom": -0.138, "energy_above_hull_meV_per_atom": 100, "cohesive_energy_eV_per_atom": 2.99, "band_gap_eV": 0.0, "states_at_fermi_level_per_eV_per_atom": 0.3, "unenhanced_sommerfeld_coefficient_mJ_per_K2_per_mol_of_atoms": 0.72, "density_g_per_cm3": 6.4, "volume_Å3_per_atom": 17.82, "magnetic_order": "none", "dimensions_of_bonding": 3, "is_polar": false, "nearest_neighbours_Å": {"Pd–Ga": 2.57, "Ga–Ga": 2.58, "Mg–Pd": 2.78}, "neighbours": {"Mg": "2 Pd at 2.78 Å and 10 Ga (4 at 2.95, 4 at 3.03 and 2 at 3.36 Å)", "Pd": "6 Ga (2 at 2.57 and 4 at 2.59 Å) and 2 Mg at 2.78 Å", "Ga1": "1 Pd at 2.57 Å, 8 Ga at 2.58 to 3.35 Å and 1 Mg at 3.36 Å", "Ga2": "8 Ga (4 at 2.58 to 2.79 and 4 at 3.14 to 3.35 Å), 1 Pd at 2.59 Å and 2 Mg at 2.95 and 3.03 Å"}, "lowest_mixture_of_other_formulas": [{"formula": "MgPdGa2", "space_group": "Cmcm", "share_of_atoms": 0.5, "formation_energy_eV_per_atom": -0.476, "structure_is_from": "OQMD"}, {"formula": "Ga", "share_of_atoms": 0.5}], "energy_above_that_mixture_meV_per_atom": 100}, "structure": {"cell": {"a": 6.283, "b": 8.687, "c": 5.57, "beta": 110.32}, "sites": [["Mg", "2a", 0, 0, 0], ["Pd", "2c", 0, 0, 0.5], ["Ga", "4i", 0.4314, 0, 0.7378], ["Ga", "8j", 0.1578, 0.2512, 0.747]], "relaxed_in": "r²SCAN", "before_relaxation": {"source": "a calculated one from the Alexandria database", "space_group": "C2/m", "cell": {"a": 6.267, "b": 8.75, "c": 5.638, "beta": 108.98}, "sites": [["Mg", "2a", 0, 0, 0], ["Pd", "2c", 0, 0, 0.5], ["Ga", "4i", 0.4345, 0, 0.7443], ["Ga", "8j", 0.174, 0.2543, 0.7404]]}}, "notes_on_the_results": {"notes": ["No moments survive from a start with parallel spins."]}, "run_times": {"relaxation_and_ground_state": ["The learned potential PET-MAD, first guess at the structure, which DFT may not use (8 atoms): 13 s on 4 vCPUs (Intel Xeon).", "r²SCAN single point, 3 runs (8 atoms): from 10 s (245 k-points, light settings) to 16 s (245 k-points, spin-polarised, light settings) on 4 vCPUs (AMD EPYC), summing to 40 s.", "r²SCAN single point (8 atoms, 640 k-points): 10 s on 16 vCPUs (AMD EPYC).", "r²SCAN relaxation, 2 runs (8 atoms): 14 s (288 k-points, 7 steps) and 26 s (640 k-points, 6 steps) on 16 vCPUs (AMD EPYC).", "r²SCAN single point with band energies (8 atoms, 360 k-points, bands at 438 k-points): 15 s on 16 vCPUs (AMD EPYC).", "Together these used 21 vCPU-minutes."]}}